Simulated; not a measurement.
{"formula": "Ce3Al", "space_group": "Pm-3m", "property": "Bader charges", "method": {"name": "r²SCAN, with Bader's analysis of the density", "program": "our DFT code", "known_error": "In our tests on over 100 crystals, our DFT code's and VASP's mean charges of an element differed by 0.01 e in the median, and by about 0.3 e at most, in perchlorates, where our DFT code's match a calculation with all the electrons."}, "notes": ["A Bader charge is not an oxidation state: in a salt it's usually smaller, and in an alloy it also counts how the atoms share the space.", "Our own script averages the atoms' charges, and gives any maximum of the density on a bond between two like atoms of a non-metal or metalloid to those atoms.", "Electrons between the atoms, as in an electride, count as an atom's unless the density has a maximum there.", "The remaining notes are on the crystal's structure and ground state.", "r²SCAN leaves the 4f electron of trivalent Ce at the Fermi level, which can make an insulator a metal. A partly filled 4f shell has several states in r²SCAN, and a calculation can end in one that is up to 0.1 eV per atom above the lowest.", "r²SCAN can give a metal moments that are too large, or that the real one lacks, and can choose the wrong order."], "structure": {"cell": {"a": 4.742}, "sites": [["Ce", "3c", 0, 0.5, 0.5], ["Al", "1a", 0, 0, 0]], "relaxed_in": "r²SCAN", "starting_structure": "a calculated one from the Materials Project"}, "values": {"mean_charges_e": {"Ce": 0.44, "Al": -1.33}, "mean_basin_volumes_Å3": {"Ce": 25.8, "Al": 29.3}}, "ground_state": {"method": "r²SCAN", "program": "our DFT code", "energy_above_hull_meV_per_atom": 0, "magnetic_order": "ferromagnetic"}, "run_times": {"this_property": ["Our DFT code, r²SCAN single point with Bader charges (4 atoms, 2,048 k-points, spin-polarised): 52 s on 4 vCPUs (AMD EPYC)."]}}